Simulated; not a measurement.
{"formula": "K3Sn(HF2)F6", "space_group": "C2/c", "property": "large polarons", "method": {"name": "r²SCAN, by Fröhlich's model and Feynman's solution of it, from the band masses, the Born charges and the vibrations at Γ", "program": "dft", "known_error": "In our tests on six simple semiconductors and halides, the electrons' coupling lay within 20% of the value that follows from measurements in five (listed by Devreese, arXiv:cond-mat/0004497) and was half of it in CuCl (whose measured phonon we took from memory), and holes, edges of d or f bands and compounds of Pb, Bi or Po weren't tested."}, "notes": ["Spin–orbit coupling is left out. Where an edge is made of the levels of Sn, other than s levels, it can change that carrier's mass severalfold, and the other values change with the mass.", "Masses are in electron masses, at the polar phonons' energy from each band edge, and α is the Fröhlich coupling. The model leaves out short-range forces, which can trap a carrier whatever its α.", "Here k is in the reciprocal vectors of the cell that is given.", "The remaining notes are on the crystal's structure and ground state.", "The gap of a halide in r²SCAN is typically 25 to 35% too narrow, by our tests."], "caution": "Some of these results are doubtful; see the notes after them.", "values": {"electron_frohlich_coupling": null, "electron_polaron_binding_meV": null, "electron_polaron_mass_m_e": null, "hole_frohlich_coupling": null, "hole_polaron_binding_meV": null, "hole_polaron_mass_m_e": null, "mean_longitudinal_polar_phonon_meV": null}, "structure": {"cell": {"a": 8.911, "b": 13.764, "c": 6.835, "beta": 86.55}, "sites": [["K", "4e", 0, 0.1502, 0.25], ["K", "8f", 0.2196, 0.3988, 0.2865], ["Sn", "4e", 0, 0.6798, 0.25], ["H", "4a", 0, 0, 0], ["F", "4e", 0, 0.5369, 0.25], ["F", "4e", 0, 0.8231, 0.25], ["F", "8f", 0.0365, 0.3179, 0.0335], ["F", "8f", 0.1249, 0.0149, 0.0046], ["F", "8f", 0.2181, 0.3168, 0.6794]], "relaxed_in": "r²SCAN", "starting_structure": "a measured one from the Crystallography Open Database"}, "ground_state": {"method": "r²SCAN", "program": "dft", "energy_above_hull_meV_per_atom": 0, "magnetic_order": "none"}, "notes_on_the_results": {"notes": ["A vibration at Γ is too near zero to tell whether the crystal would distort. It lies at 24i cm⁻¹, and its kinetic energy is 58% F and 37% K.", "ε∞ is 1.91. What follows is for the undistorted crystal, and leaves out any vibration that stays imaginary with the long wave's own field. By the others, 1/ε∞ − 1/ε₀, as a mean over directions, is 0.344. The longitudinal polar modes that screen most lie between 14 and 175 meV. One mean stands for them only roughly. Of all this, only ε∞ counts as a value.", "Electrons, at Γ: the conductivity mass is 0.79, and α uses ⟨√m⟩² = 0.79. Summed over the polar modes, α is 6.20, and with a mean phonon of 38 meV the length √(ħ/2mω) is 11.2 Å. The polaron is bound by 268 meV, and its mass is 6.2. The polaron's binding and mass are unsure, since so strongly coupled a carrier may well trap itself and hop, which a large polaron's model doesn't describe. None of these numbers for the electrons counts as a value, since the crystal may distort.", "Holes, at the zone-boundary point k = (0.5, 0.5, 0): their bands are flat in some direction, so they have no mass, and the model doesn't apply."]}, "run_times": {"this_property": ["r²SCAN DFPT Γ-point phonons, permittivity and Born charges with their ground state (26 atoms, 24 k-points, further k-points of its own for the field's response): 53 s on 16 vCPUs (AMD EPYC).", "r²SCAN single point with band energies, 2 runs (26 atoms, 24 k-points): 21 s (bands at 105 k-points) and 31 s (bands at 189 k-points) on 16 vCPUs (AMD EPYC).", "Together these used 28 vCPU-minutes."]}}